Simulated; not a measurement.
{"material": "amorphous SiO₂/largely crystalline HfO₂ with an oxide layer of 75% B and 25% Ti", "family": "dipole layers between amorphous silica and largely crystalline hafnia", "design": {"dopant": "B", "codopant": "Ti", "share": 25}, "added_cations_1e14_per_cm2": {"B": 5.44, "Ti": 1.81}, "method": "Learned potentials made this structure. NEP89 quenched the two films, and PET-MAD relaxed them, and then, with every mass set to 25 u, melted the middle of the stack at 5000 K, held it at 3200 K for 4.5 ps, cooled it to 1400 K in 9 ps and then to 100 K, and relaxed it. r²SCAN at 500 eV (PAW, Γ point, dipole correction) then relaxed it for up to 12 steps, towards 0.12 eV/Å. Atoms tagged 0 stayed where the potentials put them, and those tagged 2 moved as one body. The undoped stacks' and crystalline oxides' values were calculated beforehand in the DFT code, with the same PAW files. A threshold shift is the vacuum step of a blank, which is the same stack with a layer of HfO₂, less this stack's.", "check_against_measurements": "This method missed its check: for six elements, differences between mean shifts were 0.32 V off, where 0.25 was allowed and predicting no change gives 0.44. That supports a large change's direction, and not its size. The other quantities are unchecked. No measured shift was compared for B. Measured with Ti alone, in other stacks: about +0.25 V for 1 nm of its oxide (Maeng et al., Applied Physics Letters 96, 082905, 2010).", "limits": "There is no silicon channel, gate metal or fixed charge, and the layer was put at the interface by hand. The potentials have no explicit long-range electrostatics. PET-MAD's energies favour large dipoles more than r²SCAN's do, so it probably exaggerates differences between layers. The slab's free faces can set its gap. The melt's height is fixed by an assumed volume for each oxide, which the added thickness mostly repeats.", "note": "This is one small glass. Its step scatters from glass to glass by 0.6 to 1.2 V, depending on the layer, so only the mean of many is a prediction. A state's shares are as the DFT code divides it among the atoms, and another division would give other shares.", "zero_of_the_shifts": "The blank only adds HfO₂ to HfO₂, which should shift nothing, yet its vacuum step lies 0.26 ± 0.05 V from that of the stack with no layer, for an unknown cause. So the zero of these shifts is unsure by about that much, and those from the blank were mostly more negative than the measured ones. This layer's mean shift is negative from the blank and positive from the stack with no layer, so the calculation doesn't show which way it moves a threshold.", "threshold_shift_of_all_cells_V": {"mean": -0.088, "standard_error": 0.072, "cells": 128, "mean_from_the_stack_with_no_layer": 0.177}, "r2SCAN": {"vacuum_step_hafnia_less_silica_eV": -1.679, "slab_gap_eV": 3.085, "highest_filled_state_shares": {"Si": 0.0, "O": 0.95, "Hf": 0.03, "B": 0.02, "Ti": 0.0}, "lowest_empty_state_shares": {"Si": 0.0, "O": 0.19, "Hf": 0.02, "B": 0.0, "Ti": 0.78}, "threshold_shift_V": 0.139, "largest_force_left_eV_per_angstrom": 0.108, "dopants": {"B": {"effective_coordination_number": 2.98, "oxygen_bond_angstrom": 1.373, "share_of_its_oxygens_on_Si": 0.19, "share_of_its_oxygens_on_Hf": 0.56}, "Ti": {"effective_coordination_number": 4.91, "oxygen_bond_angstrom": 1.926, "share_of_its_oxygens_on_Si": 0.0, "share_of_its_oxygens_on_Hf": 0.78}}, "Si_O_Si_bridges": 45, "oxygens_on_one_Si": 6, "O_O_bonds": 0}, "structure_from_the_learned_potentials": {"cell_angstrom": [10.5, 10.5, 29.0], "elements": "Si O Si O O O O Si Si Si O Si Si O O O O O Si O O O Si Si O O Si O O Si Si O Si O O O O O Si O O Si O O O O O Si Si O O O O Si Si O O O O O O Si Si O O O O Si O Si O O O Hf Hf O Hf Hf O Hf Hf O O O O O O O O O Hf Hf Hf O O O O O O O Hf Hf Hf Hf O O O O Hf O O O Hf O O Hf O O O O O Hf O O O O O Hf O O O O Hf O Hf Hf Hf Hf O O O O O Hf O B O B O Ti O B O O O O O O B B O Ti B O O", "tags": "111110010000110110011101010101100001001110000101001011000001110010111011222111211211211111222111121211121212111112122212112122121112111112111221111111111111111111111", "positions_angstrom": [[6.369, 6.846, 9.722], [9.875, 9.351, 12.624], [1.724, 4.151, 10.593], [3.658, 1.957, 12.162], [7.012, 0.406, 9.534], [4.228, 0.771, 6.047], [3.615, 0.023, 8.401], [10.149, 6.089, 10.107], [8.544, 1.323, 6.162], [1.654, 8.799, 6.667], [7.317, 7.693, 6.144], [6.32, 3.353, 6.199], [7.782, 4.5, 10.88], [7.051, 3.207, 10.213], [10.498, 6.438, 8.588], [6.824, 5.827, 10.922], [9.021, 4.957, 9.961], [3.289, 8.769, 6.498], [4.272, 9.977, 7.016], [6.596, 8.39, 10.135], [9.073, 2.981, 14.649], [0.192, 6.812, 13.551], [1.027, 1.058, 5.878], [5.794, 3.028, 9.199], [3.034, 5.487, 8.064], [4.618, 2.117, 9.777], [7.544, 6.204, 6.786], [9.851, 7.408, 11.0], [8.376, 9.32, 8.027], [3.815, 1.117, 10.758], [8.41, 2.701, 13.204], [3.107, 3.1, 7.173], [0.102, 6.146, 7.008], [7.594, 2.522, 5.614], [7.888, 10.376, 5.747], [9.134, 1.444, 12.476], [9.104, 5.886, 6.479], [1.35, 9.315, 8.208], [2.441, 2.787, 12.916], [9.483, 0.06, 10.242], [0.871, 5.459, 10.939], [2.081, 4.222, 7.708], [1.308, 1.248, 7.484], [0.946, 4.78, 6.701], [2.177, 1.953, 5.1], [1.406, 2.978, 11.654], [8.712, 1.345, 7.807], [6.38, 9.911, 10.664], [7.343, 9.203, 6.747], [6.665, 4.953, 6.206], [5.989, 4.577, 13.928], [1.139, 9.95, 5.62], [4.84, 10.343, 11.012], [4.01, 5.434, 9.353], [8.544, 0.18, 8.931], [5.803, 9.532, 7.139], [6.145, 2.661, 7.677], [0.892, 7.412, 6.358], [7.179, 6.339, 8.365], [8.432, 4.041, 12.285], [1.399, 3.664, 9.078], [8.989, 10.464, 11.844], [2.012, 0.276, 8.595], [4.918, 3.121, 5.362], [3.254, 4.732, 10.607], [10.025, 1.533, 5.518], [2.277, 0.784, 10.151], [0.114, 7.909, 12.364], [5.251, 4.514, 8.984], [3.613, 2.255, 5.873], [4.729, 6.851, 9.598], [7.407, 10.049, 11.926], [1.952, 9.601, 22.051], [8.958, 7.929, 23.182], [0.219, 5.493, 21.573], [6.982, 7.683, 17.549], [8.948, 2.603, 20.968], [0.209, 5.265, 17.748], [8.968, 4.503, 22.079], [3.57, 5.58, 17.592], [5.391, 7.729, 19.27], [7.209, 6.684, 23.309], [5.384, 1.455, 19.223], [7.274, 1.113, 20.84], [5.456, 1.537, 22.756], [0.052, 1.272, 17.0], [1.86, 9.78, 18.379], [4.353, 7.518, 17.402], [1.861, 6.718, 17.737], [1.92, 1.888, 18.987], [3.699, 0.202, 22.588], [7.2, 0.201, 22.6], [5.456, 7.938, 23.175], [3.901, 6.127, 19.565], [3.711, 3.561, 20.54], [9.227, 6.655, 17.882], [4.851, 10.046, 17.513], [3.711, 9.124, 23.892], [3.537, 0.147, 15.301], [8.959, 1.533, 22.772], [0.059, 0.293, 18.742], [4.413, 8.74, 15.783], [3.561, 0.275, 18.92], [3.719, 5.496, 21.572], [7.158, 6.216, 19.533], [1.958, 1.537, 22.754], [0.038, 8.722, 19.707], [1.947, 7.03, 21.375], [1.805, 5.919, 14.402], [3.526, 1.035, 20.806], [0.495, 6.016, 19.657], [6.877, 9.059, 19.73], [1.941, 2.627, 21.038], [5.469, 4.51, 22.069], [1.742, 8.219, 12.246], [0.198, 0.199, 22.599], [5.449, 7.029, 21.369], [3.708, 6.682, 23.312], [7.497, 6.201, 15.856], [0.204, 9.119, 23.9], [2.166, 1.833, 14.216], [7.211, 0.53, 18.898], [7.198, 9.122, 23.9], [8.81, 9.79, 18.271], [1.968, 4.507, 22.07], [0.209, 6.678, 23.318], [7.196, 3.605, 20.498], [7.224, 5.494, 21.571], [0.195, 3.555, 20.528], [6.814, 2.371, 13.408], [3.531, 2.036, 17.368], [5.457, 9.602, 22.04], [5.134, 1.291, 16.289], [3.769, 8.852, 19.764], [8.883, 2.002, 16.348], [8.672, 7.993, 19.328], [5.465, 2.596, 20.977], [1.955, 7.933, 23.18], [6.072, 10.076, 15.322], [8.835, 4.171, 17.488], [0.237, 0.984, 20.733], [8.961, 7.026, 21.374], [8.952, 9.597, 22.054], [1.83, 7.862, 19.428], [3.66, 5.602, 15.571], [7.449, 7.557, 16.243], [2.17, 4.002, 17.873], [7.466, 9.86, 15.348], [8.885, 1.728, 19.028], [7.548, 5.511, 17.696], [2.49, 4.314, 13.472], [2.297, 8.793, 13.363], [2.266, 10.154, 13.383], [5.054, 2.676, 14.925], [5.683, 5.064, 17.237], [5.452, 7.402, 14.771], [6.958, 1.63, 17.106], [7.903, 8.549, 15.462], [5.94, 3.2, 14.043], [2.656, 0.557, 14.325], [2.762, 8.033, 14.444], [5.58, 5.694, 15.284], [2.506, 2.675, 18.009], [8.344, 0.367, 15.304], [0.738, 5.269, 15.853]]}, "structure_after_r2SCAN": {"cell_angstrom": [10.5, 10.5, 29.0], "elements": "Si O Si O O O O Si Si Si O Si Si O O O O O Si O O O Si Si O O Si O O Si Si O Si O O O O O Si O O Si O O O O O Si Si O O O O Si Si O O O O O O Si Si O O O O Si O Si O O O Hf Hf O Hf Hf O Hf Hf O O O O O O O O O Hf Hf Hf O O O O O O O Hf Hf Hf Hf O O O O Hf O O O Hf O O Hf O O O O O Hf O O O O O Hf O O O O Hf O Hf Hf Hf Hf O O O O O Hf O B O B O Ti O B O O O O O O B B O Ti B O O", "tags": "111110010000110110011101010101100001001110000101001011000001110010111011222111211211211111222111121211121212111112122212112122121112111112111221111111111111111111111", "positions_angstrom": [[6.353, 6.846, 9.712], [9.791, 9.354, 12.603], [1.662, 4.156, 10.567], [3.567, 1.953, 12.142], [6.998, 0.398, 9.515], [4.228, 0.771, 6.047], [3.615, 0.023, 8.401], [10.08, 6.062, 10.079], [8.544, 1.323, 6.162], [1.654, 8.799, 6.667], [7.317, 7.693, 6.144], [6.32, 3.353, 6.199], [7.746, 4.487, 10.865], [7.018, 3.187, 10.217], [10.498, 6.438, 8.588], [6.814, 5.827, 10.909], [8.991, 4.894, 9.929], [3.289, 8.769, 6.498], [4.272, 9.977, 7.016], [6.569, 8.39, 10.12], [8.724, 2.959, 14.687], [-0.07, 6.802, 13.5], [1.027, 1.058, 5.878], [5.769, 3.018, 9.195], [3.034, 5.487, 8.064], [4.588, 2.116, 9.775], [7.544, 6.204, 6.786], [9.679, 7.371, 10.942], [8.376, 9.32, 8.027], [3.785, 1.11, 10.745], [8.219, 2.691, 13.18], [3.107, 3.1, 7.173], [0.102, 6.146, 7.008], [7.594, 2.522, 5.614], [7.888, 10.376, 5.747], [9.038, 1.458, 12.508], [9.104, 5.886, 6.479], [1.35, 9.315, 8.208], [2.276, 2.714, 12.834], [9.455, 0.091, 10.26], [0.795, 5.452, 10.946], [2.081, 4.222, 7.708], [1.308, 1.248, 7.484], [0.946, 4.78, 6.701], [2.177, 1.953, 5.1], [1.294, 2.93, 11.547], [8.712, 1.345, 7.807], [6.348, 9.91, 10.64], [7.343, 9.203, 6.747], [6.665, 4.953, 6.206], [5.664, 4.49, 13.8], [1.139, 9.95, 5.62], [4.813, 10.344, 11.004], [3.985, 5.433, 9.368], [8.544, 0.18, 8.931], [5.803, 9.532, 7.139], [6.145, 2.661, 7.677], [0.892, 7.412, 6.358], [7.179, 6.339, 8.365], [8.35, 4.047, 12.296], [1.364, 3.676, 9.052], [8.92, 10.491, 11.844], [2.012, 0.276, 8.595], [4.918, 3.121, 5.362], [3.191, 4.742, 10.611], [10.025, 1.533, 5.518], [2.254, 0.774, 10.145], [-0.077, 7.878, 12.303], [5.222, 4.507, 9.009], [3.613, 2.255, 5.873], [4.713, 6.843, 9.61], [7.35, 10.055, 11.916], [1.52, 9.474, 21.924], [8.526, 7.802, 23.054], [-0.213, 5.366, 21.446], [6.617, 7.593, 17.421], [8.513, 2.478, 20.841], [-0.177, 5.187, 17.601], [8.536, 4.376, 21.951], [3.171, 5.49, 17.458], [4.97, 7.621, 19.163], [6.777, 6.557, 23.182], [4.946, 1.369, 19.117], [6.844, 0.994, 20.714], [5.024, 1.41, 22.628], [-0.313, 1.187, 16.927], [1.442, 9.668, 18.279], [3.98, 7.42, 17.291], [1.482, 6.639, 17.62], [1.532, 1.786, 18.862], [3.267, 0.075, 22.461], [6.768, 0.074, 22.473], [5.024, 7.811, 23.048], [3.505, 5.995, 19.432], [3.279, 3.439, 20.426], [8.846, 6.57, 17.76], [4.513, 9.966, 17.439], [3.279, 8.997, 23.764], [3.191, 0.036, 15.237], [8.527, 1.406, 22.644], [-0.36, 0.172, 18.626], [4.11, 8.657, 15.69], [3.143, 0.166, 18.8], [3.287, 5.369, 21.444], [6.75, 6.108, 19.404], [1.526, 1.41, 22.626], [-0.385, 8.591, 19.589], [1.515, 6.903, 21.247], [1.525, 5.839, 14.298], [3.089, 0.904, 20.684], [0.104, 5.879, 19.524], [6.447, 8.943, 19.63], [1.508, 2.506, 20.914], [5.037, 4.383, 21.941], [1.561, 8.084, 12.132], [-0.234, 0.072, 22.471], [5.017, 6.902, 21.242], [3.276, 6.555, 23.185], [7.172, 6.118, 15.743], [-0.228, 8.992, 23.773], [1.909, 1.699, 14.058], [6.756, 0.407, 18.778], [6.766, 8.995, 23.773], [8.383, 9.688, 18.174], [1.536, 4.38, 21.943], [-0.223, 6.551, 23.191], [6.765, 3.489, 20.376], [6.792, 5.367, 21.444], [-0.241, 3.427, 20.414], [6.614, 2.353, 13.231], [3.134, 1.967, 17.229], [5.025, 9.475, 21.912], [4.753, 1.226, 16.186], [3.351, 8.743, 19.649], [8.496, 1.922, 16.339], [8.244, 7.887, 19.207], [5.035, 2.483, 20.865], [1.523, 7.806, 23.053], [5.73, 9.994, 15.24], [8.467, 4.086, 17.406], [-0.195, 0.863, 20.606], [8.529, 6.899, 21.246], [8.52, 9.47, 21.927], [1.414, 7.754, 19.315], [3.338, 5.532, 15.456], [7.118, 7.475, 16.125], [1.769, 3.908, 17.761], [7.123, 9.793, 15.261], [8.448, 1.624, 18.884], [7.169, 5.427, 17.575], [2.272, 4.226, 13.422], [2.132, 8.688, 13.219], [2.219, 10.049, 13.153], [4.819, 2.521, 14.747], [5.327, 4.981, 17.088], [5.152, 7.324, 14.675], [6.547, 1.552, 17.028], [7.571, 8.482, 15.366], [5.687, 3.109, 13.879], [2.43, 0.44, 14.165], [2.505, 7.952, 14.345], [5.257, 5.612, 15.154], [2.106, 2.584, 17.885], [7.988, 0.313, 15.244], [0.438, 5.189, 15.729]]}, "run_times": ["melt and quench of 2 cells with the learned potential PET-MAD, 64 runs (165 atoms): 2,406 to 5,073 s each on 4 vCPUs (AMD EPYC, Intel Xeon).", "r²SCAN relaxation, 128 runs (165 atoms): 118 to 1,093 s each on 16 vCPUs (AMD EPYC, Intel Xeon).", "HSE06 single point, 4 runs (165 atoms): 463 to 652 s each on 16 vCPUs (AMD EPYC, Intel Xeon)."]}